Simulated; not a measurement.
{"formula": "MoO3", "space_group": "P-1", "property": "electronic permittivity and Born charges", "method": {"name": "HSE06 perturbation theory, with the ions held, on the structure from r²SCAN", "program": "dft", "known_error": "In our tests of HSE06 on 19 crystals without moments, the electronic permittivity was typically 2% from the measured one, and at worst 35% too low."}, "notes": ["The indices and the reflectance, at normal incidence, hold well below the gap and above the vibrations, and the polarisability is by Clausius and Mossotti's relation. A single permittivity is a mean over directions, and the single index and the reflectance follow from the mean electronic permittivity. The principal indices are listed lowest first, and the birefringence is their spread.", "Tensors have x along a and y in the plane of a and b, and a Born tensor is that of the atom at its site's listed position, with a row for each direction of the field. An element's sites are numbered in the structure's order.", "The structure's stability wasn't tested in HSE06.", "The remaining notes are on the crystal's structure and ground state.", "The gap in r²SCAN is typically 20 to 30% too narrow, by our tests."], "caution": "Some of these results are doubtful; see the notes after them.", "structure": {"cell": {"a": 7.243, "b": 7.555, "c": 7.821, "alpha": 88.72, "beta": 88.91, "gamma": 88.82}, "sites": [["Mo", "2i", 0.2589, 0.0384, 0.288], ["Mo", "2i", 0.2493, 0.5331, 0.7085], ["Mo", "2i", 0.2508, 0.5419, 0.2129], ["Mo", "2i", 0.241, 0.0296, 0.7925], ["O", "2i", 0.0009, 0.9649, 0.7881], ["O", "2i", 0.0023, 0.4635, 0.2842], ["O", "2i", 0.2072, 0.0506, 0.5031], ["O", "2i", 0.2109, 0.5518, 0.9967], ["O", "2i", 0.2141, 0.2599, 0.7871], ["O", "2i", 0.2102, 0.7604, 0.2763], ["O", "2i", 0.2872, 0.2598, 0.224], ["O", "2i", 0.2891, 0.7605, 0.7133], ["O", "2i", 0.2889, 0.4838, 0.4968], ["O", "2i", 0.2917, 0.9825, 0.0032], ["O", "2i", 0.4975, 0.4634, 0.7884], ["O", "2i", 0.4993, 0.9641, 0.2924]], "relaxed_in": "r²SCAN", "starting_structure": "a guess, made by putting other elements into another crystal's structure, and relaxing or resizing it with learned potentials"}, "values": {"electronic_permittivity": 4.97, "refractive_index": 2.23, "principal_refractive_indices": [2.067, 2.198, 2.41], "birefringence": 0.343, "reflectance_below_the_gap": 0.145, "electronic_polarisability_Å3_per_formula_unit": 7.27, "electronic_permittivity_tensor": [[5.81, 0.05, 0.03], [0.05, 4.83, 0.04], [0.03, 0.04, 4.28]], "born_charges_e": [{"site": "Mo1", "mean": 7.53, "tensor": [[9.19, -1.51, 0.98], [0.63, 7.23, -1.28], [-0.55, 0.28, 6.16]]}, {"site": "Mo2", "mean": 7.6, "tensor": [[9.47, -0.24, 0.83], [0.71, 7.21, 0.38], [-0.52, 0.78, 6.13]]}, {"site": "Mo3", "mean": 7.62, "tensor": [[9.45, 0.41, -0.82], [-0.58, 7.18, 1.47], [0.6, -0.11, 6.23]]}, {"site": "Mo4", "mean": 7.49, "tensor": [[9.19, 1.65, -0.74], [-0.46, 7.27, -0.2], [0.74, -0.61, 6.02]]}, {"site": "O1", "mean": -3.05, "tensor": [[-7.04, -1.08, -1.05], [-0.59, -1.16, -0.17], [-0.66, -0.2, -0.97]]}, {"site": "O2", "mean": -3.06, "tensor": [[-7.14, -0.86, 0.98], [-0.59, -1.09, 0.18], [0.65, 0.18, -0.95]]}, {"site": "O3", "mean": -2.06, "tensor": [[-1.08, 0.04, 0.27], [-0.03, -0.76, 0.47], [0.38, -0.05, -4.34]]}, {"site": "O4", "mean": -2.1, "tensor": [[-1.08, -0.06, -0.26], [-0.05, -0.8, -0.7], [-0.37, -0.13, -4.41]]}, {"site": "O5", "mean": -2.4, "tensor": [[-1.13, -0.48, 0.17], [0.01, -5.26, 0.66], [0.02, 0.46, -0.81]]}, {"site": "O6", "mean": -2.47, "tensor": [[-1.21, 0.39, 0.15], [0.16, -5.24, -1.0], [0.04, -0.53, -0.96]]}, {"site": "O7", "mean": -2.43, "tensor": [[-1.11, 0.22, -0.1], [-0.2, -5.26, 0.98], [0.03, 0.53, -0.93]]}, {"site": "O8", "mean": -2.43, "tensor": [[-1.25, -0.65, -0.1], [-0.38, -5.22, -0.66], [-0.03, -0.45, -0.82]]}, {"site": "O9", "mean": -2.09, "tensor": [[-1.05, 0.1, 0.05], [0.07, -0.96, -0.79], [0.22, -0.49, -4.25]]}, {"site": "O10", "mean": -2.05, "tensor": [[-1.1, 0.07, -0.35], [0.13, -0.88, 0.6], [-0.52, 0.3, -4.18]]}, {"site": "O11", "mean": -3.07, "tensor": [[-7.17, 0.9, -0.95], [0.6, -1.08, 0.15], [-0.63, 0.2, -0.97]]}, {"site": "O12", "mean": -3.03, "tensor": [[-6.95, 1.11, 0.96], [0.58, -1.19, -0.08], [0.6, -0.16, -0.95]]}]}, "measured": ["Measured on MoO3 (Pnma): electronic permittivity 5.7.", "Measured on MoO3 (Pnma): electronic permittivity 5.31.", "Measured on MoO3 (Pnma): refractive index 2.3."], "ground_state": {"method": "r²SCAN", "program": "dft", "energy_above_hull_meV_per_atom": 0, "magnetic_order": "none"}, "notes_on_the_results": {"notes": ["Those differ slightly, which adds to the error of any difference between the runs, and can by itself fail a check.", "The field's k-mesh was a little too coarse. So HSE06's response is corrected by two thirds of the change that r²SCAN shows from that mesh to a converged one, since HSE06's electronic permittivity changed by about that share in our tests. Uncorrected, the mean electronic permittivity is 4.91."]}, "run_times": {"this_property": ["HSE06 single point (32 atoms, 12 k-points): 16 s on 16 vCPUs (AMD EPYC).", "HSE06 DFPT permittivity and Born charges with their ground state (32 atoms, 12 k-points): 9.7 min on 32 vCPUs (AMD EPYC).", "r²SCAN DFPT permittivity and Born charges with their ground state (32 atoms, 12 k-points): 82 s on 16 vCPUs (AMD EPYC).", "r²SCAN DFPT permittivity and Born charges with their ground state (32 atoms, 36 k-points, further k-points of its own for the field's response): 47 s on 16 vCPUs (AMD EPYC).", "Together these used 5.8 vCPU-hours."]}}